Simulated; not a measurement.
{"formula": "CeS", "space_group": "Fm-3m", "property": "relaxed structure and ground state", "method": {"name": "r²SCANh", "program": "dft", "in_general": "The crystal is relaxed with density functional theory in a plane-wave PAW code, using r²SCANh, a hybrid of r²SCAN with a tenth of exact exchange, with spin. DFT starts from a learned potential's guess (PET-MAD or PET-OMat) where that lies near the starting structure, and from the starting structure too where the guess goes far. A few collinear magnetic orders are tried wherever a moment survives, and the relaxation keeps the starting symmetry unless such an order lowers it. All this is at 0 K, for perfectly ordered crystals, without zero-point energy, spin–orbit coupling, a Hubbard U or long-range dispersion forces. Here r²SCAN relaxes each crystal first and searches its magnetic orders. r²SCANh then relaxes it again on a coarser k-mesh, and its energy is corrected to the usual mesh by the change that r²SCAN shows between the two. That leaves an error of about 2 meV per atom in an insulator, and up to 20 in a metal. Where both functionals give a crystal no moments and a gap of over 0.15 eV, and r²SCAN shows that the coarser mesh displaces its structure, that is corrected in the same way.", "caveats": ["Elemental Ce has several states of the f electrons in r²SCANh, and we haven't checked that the lowest is found. So a formation energy is less sure than usual."]}, "notes": ["Ce's 4f electrons are in the valence. Functionals often place such levels poorly, and we haven't tested r²SCANh on them.", "r²SCANh began from r²SCAN's result, and ran on a coarser k-mesh. Its energy is corrected to the usual mesh by the change that r²SCAN shows between the two, which in a metal leaves it uncertain by 5 to 20 meV per atom.", "Elemental Ce has several states of the f electrons in r²SCANh, and we haven't checked that the lowest is found. So a formation energy is less sure than usual."], "caution": "Some of these results are doubtful; see the notes after them.", "values": {"volume_Å3_per_atom": 24.49, "density_g_per_cm3": 5.84, "formation_energy_eV_per_atom": -2.491, "band_gap_eV": 0.0, "magnetic_order": "antiferromagnetic", "net_spin_moment_μB_per_formula_unit": 0.0, "largest_atomic_spin_moment_μB": 1.04}, "structure": {"cell": {"a": 5.808}, "sites": [["Ce", "4a", 0, 0, 0], ["S", "4b", 0.5, 0.5, 0.5]], "relaxed_in": "r²SCANh", "starting_structure": "a measured one from the Crystallography Open Database", "before_relaxation": {"space_group": "Fm-3m", "cell": {"a": 5.778}, "sites": [["Ce", "4a", 0, 0, 0], ["S", "4b", 0.5, 0.5, 0.5]]}}, "measured": ["Measured at an unlisted temperature: a = 5.778 Å (Wyckoff, Crystal Structures, volume 1, 1963; COD 9008614). The relaxed volume is 1.6% larger."], "notes_on_the_results": {"notes": ["Relaxed CeS: space group Fm-3m, 2 atoms in the primitive cell, 24.49 Å³ per atom, 5.84 g/cm³", "Neighbours: Ce has 6 S at 2.90 Å [CeS₆ octahedron]. S has 6 Ce at 2.90 Å.", "Formation energy: −2.491 eV per atom, from double hcp Ce (space group P6_3/mmc, ferrimagnetic in the lowest state that our search found in r²SCANh; r²SCANh puts this form 228 meV per atom lower than fcc Ce) and orthorhombic S₈ (space group Fddd).", "Magnetism: antiferromagnetic, with no net moment. Spins are opposed in 2/3 of the Ce–Ce pairs at 4.11 Å and in 1/3 at 5.81 Å. The pairs that S bridges at over 140° are Ce–S–Ce at 5.81 Å (180°), 1/3 opposed. The moments within atomic spheres, whose radii are about 0.4 of each atom's shortest bond and so grow with it, are Ce ±1.04 μB. This order is the lowest that a search in r²SCAN found from five collinear starts. In r²SCAN itself, the best order with opposed spins lies 13.1 meV per Ce below parallel spins.", "A second start, from d or f orbitals that a U had ordered, didn't converge. So a lower state with a gap may have been missed, which can lie 0.1 eV per atom or more below this one.", "r²SCAN had relaxed the crystal to 24.49 Å³ per atom.", "Band gap (r²SCANh): none, so it is a metal. The run keeps the crystal's symmetry, so it would miss a gap that needs orbitals or charges to order."], "on_the_method": {"caveats": ["A second start, from d or f orbitals that a U had ordered, didn't converge. So a lower state with a gap may have been missed, which can lie 0.1 eV per atom or more below this one."]}}, "run_times": {"this_calculation": ["r²SCAN single point, 9 runs: from 2 s (2 atoms, 10×10×10 k-mesh, light settings) to 1.9 min (8 atoms, 432 k-points, spin-polarised) on 4 vCPUs, summing to 4.4 min.", "r²SCAN single point (8 atoms, 1,024 k-points, spin-polarised): 57 s on 16 vCPUs (Intel Xeon).", "r²SCAN relaxation, 2 runs (2 atoms, spin-polarised): 22 s (2,000 k-points, 6 steps) and 28 s (16×16×16 k-mesh, 4 steps) on 4 vCPUs (AMD EPYC).", "r²SCAN relaxation (4 atoms, 2,048 k-points, spin-polarised, 4 steps): 56 s on 16 vCPUs (AMD EPYC).", "r²SCAN+U single point, 14 runs: from 3 s (2 atoms, 6×6×6 k-mesh, spin-polarised) to 34 s (4 atoms, 2,048 k-points, spin-polarised) on 4 vCPUs, summing to 2.6 min.", "r²SCAN+U single point (8 atoms, 1,024 k-points, spin-polarised): 53 s on 16 vCPUs (Intel Xeon).", "r²SCAN+U search for the lowest filling of the orbitals, 2 runs (spin-polarised, light settings): 8 s (8 atoms, 16 k-points) and 11 s (2 atoms, 4×4×4 k-mesh) on 4 vCPUs.", "r²SCANh single point (8 atoms, 256 k-points, spin-polarised): 5.8 min on 16 vCPUs (AMD EPYC).", "PBEsol+U single point, 4 runs (spin-polarised): from 2 s (2 atoms, 4×4×4 k-mesh) to 18 s (8 atoms, 16 k-points) on 4 vCPUs, summing to 28 s.", "PBEsol+U search for the lowest filling of the orbitals, 2 runs (spin-polarised, light settings): 3 s (2 atoms, 4×4×4 k-mesh) and 16 s (8 atoms, 16 k-points) on 4 vCPUs (AMD EPYC).", "r²SCANh single point, with its SCF unconverged, 6 runs (spin-polarised): from 10 s (2 atoms, 1,024 k-points) to 18 min (8 atoms, 256 k-points) on 16 vCPUs, summing to 34 min.", "r²SCANh relaxation (8 atoms, 256 k-points, spin-polarised, 4 steps): 13 min on 16 vCPUs (Intel Xeon).", "Together these used 15 vCPU-hours."]}}